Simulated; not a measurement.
{"formula": "Cs3Er2Br9", "space_group": "R-3c", "property": "band gap under pressure", "method": {"name": "r²SCAN+rVV10, from cells of slightly less and more volume with the shape and atoms relaxed, at 0 K", "program": "our DFT code", "known_error": "In our tests of r²SCAN on nine mostly stiff crystals without moments, the gap's dE/d ln V was on average 1.0 eV from the measured one and its dE/dP 7 meV per GPa, though a soft crystal's error per GPa can be many times that; none of those tests used our PAW files with 4f in the core."}, "notes": ["With 4f held in the core, the band edges are those of the other electrons, and the real crystal may have a 4f level between them.", "The remaining notes are on the crystal's structure and ground state.", "Er is calculated as trivalent, with its 4f electrons held in the core, so their moment and levels are left out. Its PAW file is pslibrary's, regenerated with an added f projector that was set by agreement with VASP.", "The gap in r²SCAN+rVV10 is usually too narrow, but the 4f levels that are left out, above all Pr's and Tb's, can really lie inside a wide gap, and make the real one narrower still."], "caution": "The crystal's structure or ground state is in some doubt; see the notes after the results.", "structure": {"cell": {"a": 13.442, "c": 19.081}, "sites": [["Cs", "18e", 0.3384, 0, 0.25], ["Er", "12c", 0, 0, 0.1501], ["Br", "18e", 0.8413, 0, 0.25], ["Br", "36f", 0.0058, 0.1786, 0.415]], "relaxed_in": "r²SCAN+rVV10", "starting_structure": "a measured one from the Crystallography Open Database"}, "values": {"gap_slope_with_pressure_meV_per_GPa": -116, "gap_slope_with_log_volume_eV": 1.9, "least_direct_gap_slope_with_log_volume_eV": 1.9, "hydrostatic_bulk_modulus_GPa": 16.4}, "ground_state": {"method": "r²SCAN+rVV10", "program": "our DFT code", "energy_above_hull_meV_per_atom": 0, "band_gap_eV": 4.54, "magnetic_order_without_4f_moments": "none"}, "notes_on_the_results": {"notes": ["With 2% less and more volume (steps of 0.02 in ln V), and the shape and atoms relaxed, the pressure changes by +0.35 and −0.30 GPa, which is a bulk modulus of 16.4 GPa. Each 1% of volume changes a by 0.30% and c by 0.40%.", "The r²SCAN+rVV10 gap changes by −39 meV when squeezed and by +37 meV when stretched, so dE/d ln V is 1.90 eV and dE/dP is −116.2 meV per GPa.", "The gap stays direct, so the least direct gap has nearly the same slope.", "The remaining notes are on the crystal's structure and ground state.", "Learned potentials relaxed some other structures of this formula and put them higher, and DFT didn't calculate them, so one may still be lower."]}, "run_times": {"this_property": ["Our DFT code, r²SCAN+rVV10 relaxation in a fixed cell, 5 runs (28 atoms, 50 k-points): from 14 s (1 step) to 40 s (4 steps) on 16 vCPUs (AMD EPYC), summing to 2.1 min.", "Our DFT code, r²SCAN+rVV10 single point with band energies, 3 runs (28 atoms, 3×3×3 k-mesh, bands at 22 k-points): 20 to 24 s each on 16 vCPUs (AMD EPYC), summing to 67 s.", "Together these used 51 vCPU-minutes."]}}